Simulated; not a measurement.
{"defect": "a vacancy of Si", "passivant": "4 H", "place": "1.2 Å into the Si from interface 1, Si(001) under Si₃N₄", "stack": "Si₃N₄ on Si(001)", "series": ["H at one Si vacancy (at Si112, a vacancy of Si) in a stack of Si₃N₄ on Si(001), by the number of passivating atoms"], "model": "The clean cell has 253 atoms and is 11.5 × 11.5 Å in the plane. It repeats 19 Å of Si and 10 Å of amorphous Si₃N₄, with no vacuum. In the plane the Si has r²SCAN's lattice constant (a = 5.444 Å). The film is one small network of about 2.9 g/cm³, which stands in for the glass. 12% of its atoms are H, which its band edges and permittivity leave out. The channel's atoms with one, two and three bonds to N number 1, 6 and 2 at interface 1, and 2, 5 and 3 at interface 2. The cell has one twofold N atom and one fourfold N atom. The cell is one of 48 networks that were annealed by switching bonds under a model of springs, with 18 H atoms on chosen sorts of site. The learned potential PET-MAD relaxed the lowest, and r²SCAN chose among eight for a low energy, a clean gap, a small field in the channel and a usual density. The cell was aged until 47 anneals and pushes with PET-MAD proposed nothing that r²SCAN put 0.01 eV lower. r²SCAN then relaxed its atoms and its period. A real interface has many local structures, and this is only one.", "method": "Plane-wave PAW DFT in our DFT code, with waves that fade out about a cutoff of 510 eV and end at 561, the one k-point (¼, ¼, ¼) and 0.01 eV of Gaussian smearing. The meta-GGA r²SCAN and the screened hybrid HSE06 each relaxed all the atoms, at a fixed lattice. The learned potential PET-MAD, which knows no charge, relaxed 152 starts of the bare defect and 60 with the passivant, and proposed their forms. Rough neutral single points, and then the relaxed states' orbitals, suggested which charges could be stable with the Fermi level between about -1.5 and 2.7 eV on HSE06's scale below. No charge past ±4 was tried, nor past ±2 in a cell that differs from the clean one only by an O atom or an added H. r²SCAN relaxed the likeliest forms, and any that were built by rule, with the charge +4, +3, +2, +1, 0, −1, −2, −3 or −4 when bare and +4, +3, +2, +1 or 0 with the passivant. In each charge that the bare defect or the passivated one held, it also relaxed any new form among the lowest two that another learned potential found from those forms and 32 or more distortions. For the bare and the passivated defect that search had two rounds, whose starts and forms are counted together, repeats included. The second had more and other distortions, and handed up to twice as many forms to r²SCAN. The search also started again from lower forms that other searches of this cell had reached. The bare defect's new moves were then tried in the passivated cell too. After that, each cell was started from the other's stable states, with the passivant taken out or put in as ions. HSE06 relaxed the lowest of them, and further starts. Each charge's lowest state was then solved again with a free spin and a search for lower electronic states. A charge counts only if it stays at the defect, and its periodic images are removed by this study's own solution of Komsa and Pasquarello's model for layered dielectrics. The single points are only of the charges that HSE06 holds. So small a cell can't show a shallow level. A layer's band edges are calculated apart, in the same functional on a k-mesh, and lined up by the potential at its inner atoms. They are the bulk material's, and lack a thin layer's confinement, though a monolayer's are those of the lone sheet. A crystal's have r²SCAN's shift from spin–orbit coupling, which nothing else has, and a glass's lie in the tails of its bands. No energy has vibrations or temperature.", "known_errors": "Against 10 measured activation energies of H₂'s reaction with dangling bonds and of the H's loss, with zero-point terms, HSE06 was 0.35 eV off on average (16% of their size). That missed our marks, but beat predicting no change between like cases. The others' mean misses were: HISS 0.36 eV (17%), r²SCAN 0.39 eV (18%). At the Si and Ge of a channel, its barriers counted from H₂ in the gas were on average 0.33 eV too low (21%), and its energies to free an H atom 0.48 eV too high (18%). Some of the measured barriers count from H₂ dissolved in the oxide, which could move that first error by 0.1 eV (6%) either way. Those are all in Si, SiGe, SiC or SiO₂, and no other material's, passivant's or step's energy was checked. r²SCAN's anharmonic X–H stretches were on average 2.6% from 12 measured ones, some of them on free surfaces. That failed our check, as it did no better between like cases than predicting no change. Against 10 measured levels of dangling bonds at Si and SiC under SiO₂, HSE06 was 0.58 eV off on average (28% of the gap). That failed our check, as it did no better between like cases than predicting no change. On Si its +1/0 levels were on average 0.31 eV too low (28%), and its 0/−1 levels 0.13 eV too high (12%). On SiC those of a C adatom over a second-layer C, which may not be the measured centre, were 2.01 eV too high (62%). Against 46 measured levels of main-group defects in bulk crystals, placed in the middle of such stacks' channels, HSE06 gave a value for 43, and was 0.13 eV off on average (7% of the gap). That missed our marks, but beat predicting no change between like cases. Against 24 measured levels of transition metals placed likewise, HSE06 was 0.18 eV off on average (13% of the gap). That passed our check. Against 9 measured levels in insulators, which are less surely assigned, HSE06 gave a value for 7, and was 0.54 eV off on average (8% of the insulator's calculated gap), mostly too low. That missed our marks, but beat predicting no change between like cases. Against 36 measured valence offsets at insulators, HSE06 was 0.73 eV off on average (36% of their size), mostly too low. That missed our marks, but beat predicting no change between like cases. HSE06's isotropic hyperfine couplings were a median of 22% from 9 measured ones. That missed our marks, but beat predicting no change between like cases. This stack's HSE06 barrier for holes from Si into amorphous Si₃N₄, as a mean over its interfaces, is 0.43 eV (23%) under the median of 5 laboratories' measurements. This stack's HSE06 barrier for electrons from the valence edge of Si into amorphous Si₃N₄, as a mean over its interfaces, is 0.20 eV (6%) under one laboratory's measurement. At the nitride's K centre (a dangling bond on Si with three N behind it), HSE06 had the neutral's spin on that Si, as measured, at 6 of 6 sites, and the measured negative U at 2 of 6 sites (with no value at 1). The mean of its two levels was 1.22 eV too low (27% of the gap). This is no independent check. A 4×4 k-mesh moved r²SCAN's formation energies of seven defects by up to 0.03 eV (about 1%) in a stack on Si that is 12 Å wide, and a Si vacancy's by 0.18 eV (about 5%) in one of 11 Å. The search for forms had one round unless the method says two, and it can miss a lower one, above all in a glass. After one round, a harder search put some charge over 0.1 eV lower in r²SCAN in 18 of 70 random defects, by 0.55 eV on average (19% of those formation energies) and up to 1.3. After two, a third round did so in 8 of 50 others, by 0.47 eV on average (23% of those formation energies) and up to 1.0. A state with fewer than two unpaired electrons had our DFT code's light search for lower electronic states, and its standard one lowered none of 180 such states. In 139 defects, VASP's r²SCAN levels on the same structures differed by 0.02 eV on average (0.8% of the first layer's HSE06 gap). In 73 cases drawn at random, a wider search from another seed found a passivated form over 0.1 eV lower in r²SCAN for 21, by up to 3.44 eV (74% of its binding energy). In 69 cases, VASP's r²SCAN binding energy on the same structures differed by 0.03 eV on average (0.5%).", "notes": ["The lone interstitial: In HSE06's charge +1 it brings the new bonds Si55–H254 and Si65–H254. In HSE06's charge −1 it brings the new bond Si55–H254.", "At a level outside the gap of Si, one of the two charges would in time give its carrier to those bands. It stays at the defect here, since this thin cell's gap is wider or its own atoms hold it.", "Bare: In HSE06's charge +2 and +1 a neighbouring Si has moved into the vacant site and left its own, which makes another defect. So a level between such a charge and another joins two different defects.", "Bare: In HSE06's charge 0, −1 and −2 a neighbouring N has moved into the vacant site and left its own, which makes another defect. So a level between such a charge and another joins two different defects.", "Bare: In HSE06 these atoms have left their sites in the clean stack, by up to 3.8 Å: in charge +2 and +1, N219; in charge 0, −1 and −2, Si110 and N219. The energies and levels of such a charge include that rearrangement.", "Bare: In HSE06's charge 0, −1 and −2 the defect's rebonding has left Si101 short of a bond, about 5 Å away and 2.3 Å into the Si from interface 1, Si(001) under Si₃N₄. A carrier on such an atom counts as staying at the defect, but the place given and the model of the images don't follow it there. ", "With the passivant: In HSE06's charge +2 a neighbouring N has moved into the vacant site and left its own, which makes another defect. So a level between such a charge and another joins two different defects.", "With the passivant: In HSE06 these atoms have left their sites in the clean stack, by up to 3.7 Å: in charge +2, Si110. The energies and levels of such a charge include that rearrangement.", "With the passivant: In charge +2 it lies 0.3 Å into the amorphous Si₃N₄ from interface 1, Si(001) under Si₃N₄."], "conventions": "Edges, levels and orbitals count from each functional's own valence edge of Si, where that layer comes nearest to the bare defect, though a lone interstitial inside that layer counts from the edge at its own place. A built-in field makes that edge vary with depth, which moves any energy that changes the charge. A binding energy is what it takes to remove the passivant, and a reaction energy is negative where passivation gives energy off. An energy at an edge or at mid-gap has the Fermi level there in Si, and each defect in its lowest held charge. Atoms keep their numbers in the clean stack, added ones follow those, and z runs across the layers. Each near atom is at its periodic image nearest the defect, so a bond may cross the cell's edge. An IAO charge is an atom's charge in our DFT code's intrinsic atomic orbitals.", "band_edges_eV": {"HSE06": {"Si": {"valence": 0.0, "conduction": 1.13}, "amorphous Si₃N₄": {"valence": -1.52, "conduction": 2.93}}, "HISS": {"Si": {"valence": 0.0, "conduction": 1.41}, "amorphous Si₃N₄": {"valence": -1.79, "conduction": 3.48}}, "TASK": {"Si": {"valence": 0.0, "conduction": 1.0}, "amorphous Si₃N₄": {"valence": -1.41, "conduction": 3.1}}, "r²SCAN": {"Si": {"valence": 0.0, "conduction": 0.76}, "amorphous Si₃N₄": {"valence": -1.17, "conduction": 2.38}}, "G₀W₀ from HSE06, in the bulk crystal, on HSE06's scale, with no like correction to the defect's levels": {"known_error": "G₀W₀'s edges aren't shown to be better than the hybrids'. It has no vertex terms or vibrations, its gap of Si is 1.41 eV, or 26% over the 1.12 measured at room temperature, and a start from r²SCAN made seven crystals' gaps 6 to 15% narrower.", "Si": {"valence": -0.55, "conduction": 0.86}}}, "binding_energy_eV": {"against 4 free H atoms": {"with both in charge +2": {"HSE06": 13.51, "HISS": 14.0}, "with both in charge +1": {"HSE06": 12.41, "HISS": 12.87}, "with both in charge 0": {"HSE06": 10.24, "HISS": 10.71, "r²SCAN": 10.3}, "at the valence edge": {"HSE06": 10.87, "HISS": 11.54, "r²SCAN": 10.51}, "at mid-gap": {"HSE06": 10.24, "HISS": 10.71, "r²SCAN": 10.3}, "at the conduction edge": {"HSE06": 10.11, "HISS": 10.5, "r²SCAN": 10.19}}, "against 4 separate atoms of interstitial H, as found at one place 8.5 Å into the Si": {"at the valence edge, where HSE06 gives that the charge +1": {"HSE06": 4.79, "r²SCAN": 5.0}, "at mid-gap, where HSE06 gives that the charge +1": {"HSE06": 6.4, "r²SCAN": 6.31}, "at the conduction edge, where HSE06 gives that the charge −1": {"HSE06": 6.38, "r²SCAN": 6.59}}}, "reaction_energy_at_mid-gap_eV": {"exchanging atoms with H₂ molecules": {"HSE06": -1.18, "HISS": -1.67, "r²SCAN": -0.96}}, "effect on the gap of Si": {"bare, it has a deep level in the gap; with the passivant, it has a deep level in the gap": ["HSE06", "HISS", "TASK", "r²SCAN"]}, "lowest_held_charges_as_the_Fermi_level_rises_through_that_gap": {"bare": {"HSE06": ["0", "−1"], "HISS": ["0", "−1"], "TASK": ["0", "−1"], "r²SCAN": ["0", "−1"]}, "passivated": {"HSE06": ["+2", "0"], "HISS": ["+2", "0"], "TASK": ["+2", "0"], "r²SCAN": ["+2", "0"]}}, "charge_transition_levels_eV": {"bare": {"+2/+1, which are never the lowest together in HSE06": {"HSE06": -0.19, "HISS": -0.12}, "+2/0": {"HSE06": -1.32, "HISS": -1.23}, "+1/0, which are never the lowest together in HSE06": {"HSE06": -2.45, "HISS": -2.34, "TASK": -3.11}, "0/−1": {"HSE06": 1.0, "HISS": 1.2, "TASK": 0.69, "r²SCAN": 0.65}}, "passivated": {"+2/+1, which are never the lowest together in HSE06": {"HSE06": 0.91, "HISS": 1.01, "TASK": 0.96, "r²SCAN": 0.74}, "+2/0": {"HSE06": 0.32, "HISS": 0.41, "TASK": 0.09, "r²SCAN": 0.11}, "+1/0, which are never the lowest together in HSE06": {"HSE06": -0.27, "HISS": -0.18, "TASK": -0.78, "r²SCAN": -0.53}}}, "agreement_of_the_functionals": {"spread_of_the_binding_energy_at_mid-gap": "0.47 eV, or 5% of HSE06's binding energy", "all_give_the_reaction_with_the_elements_one_sign": true}, "bare_at_mid-gap_in_HSE06": [{"charge": "0", "net_spin_moment_mu_B": 0, "atoms": [{"atom": "N225", "bonds_angstrom": {"Si103": 1.679, "Si104": 1.826, "Si110": 1.867}, "bond_angles_degrees": [100.2, 120.7, 134.8], "iao_charge": -1.01, "iao_charge_in_the_clean_stack": -1.06}, {"atom": "N219", "bonds_angstrom": {"Si103": 1.646, "Si186": 1.752, "Si184": 1.795}, "bond_angles_degrees": [87.2, 126.7, 142.7], "iao_charge": -1.07, "iao_charge_in_the_clean_stack": -1.04}, {"atom": "Si103", "bonds_angstrom": {"N219": 1.646, "N225": 1.679, "Si109": 2.373}, "bond_angles_degrees": [111.1, 119.5, 128.6], "iao_charge": 1.02, "iao_charge_in_the_clean_stack": -0.07}, {"atom": "Si104", "bonds_angstrom": {"N225": 1.826, "Si97": 2.332, "Si94": 2.345, "Si113": 2.532}, "bond_angles_degrees": [101.9, 102.7, 102.9, 106.3, 115.6, 128.1], "iao_charge": 0.34, "iao_charge_in_the_clean_stack": -0.13}, {"atom": "Si91", "bonds_angstrom": {"Si82": 2.353, "Si110": 2.359, "Si88": 2.391, "Si101": 2.417}, "bond_angles_degrees": [98.6, 104.2, 105.7, 109.7, 115.5, 120.6], "iao_charge": 0.01, "iao_charge_in_the_clean_stack": 0.0}, {"atom": "Si93", "bonds_angstrom": {"Si85": 2.322, "Si100": 2.329, "Si90": 2.341, "Si110": 2.346}, "bond_angles_degrees": [106.1, 106.3, 107.0, 108.3, 113.4, 115.3], "iao_charge": -0.04, "iao_charge_in_the_clean_stack": -0.01}, {"atom": "Si101", "bonds_angstrom": {"Si92": 2.322, "Si116": 2.386, "Si91": 2.417}, "bond_angles_degrees": [88.2, 102.0, 108.7], "iao_charge": -0.29, "iao_charge_in_the_clean_stack": -0.08}, {"atom": "Si110", "bonds_angstrom": {"N225": 1.867, "Si93": 2.346, "Si91": 2.359, "Si117": 2.541}, "bond_angles_degrees": [93.8, 101.4, 112.0, 113.8, 115.7, 118.2], "iao_charge": 0.38, "iao_charge_in_the_clean_stack": 0.8}], "distances_across_the_defect_angstrom": {"N219–Si103": 1.65, "N225–Si103": 1.68, "N225–Si104": 1.83, "N225–N219": 2.74, "Si103–Si104": 3.05, "N219–Si104": 4.21}, "new_bonds_angstrom": {"Si91–Si110": 2.36, "Si93–Si110": 2.35, "Si102–N201": 1.78, "Si103–Si109": 2.37, "Si103–N219": 1.65, "Si103–N225": 1.68, "Si104–N225": 1.83, "Si110–Si117": 2.54, "Si184–N219": 1.79}, "broken_bonds_angstrom": {"Si91–Si103": 4.83, "Si93–Si103": 3.73, "Si101–Si110": 4.04, "Si102–Si110": 5.27, "Si103–Si117": 3.47, "Si109–N219": 3.64, "Si110–N201": 5.33, "Si184–N225": 3.8}, "largest_move_of_a_host_atom_angstrom": {"within 5 Å": 3.7, "beyond": 0.98}, "localised_orbitals": [{"eV": 1.38, "spin": "both", "filling": 0.0, "share_on_the_near_atoms": 0.45, "largest_shares": {"Si103": 0.19, "Si109": 0.04, "N219": 0.04, "Si100": 0.04}}], "included_correction_for_periodic_images_eV": 0.0}], "passivated_in_HSE06": [{"charge": "+2", "net_spin_moment_mu_B": 0, "atoms": [{"atom": "H254", "bonds_angstrom": {"Si103": 1.494}, "iao_charge": -0.15}, {"atom": "H255", "bonds_angstrom": {"Si101": 1.497}, "iao_charge": -0.13}, {"atom": "H256", "bonds_angstrom": {"N229": 1.027}, "iao_charge": 0.32}, {"atom": "H257", "bonds_angstrom": {"N228": 1.017}, "iao_charge": 0.34}, {"atom": "N225", "bonds_angstrom": {"Si103": 1.726, "Si110": 1.816, "Si104": 1.821}, "bond_angles_degrees": [108.9, 113.4, 132.9], "iao_charge": -1.03, "iao_charge_in_the_clean_stack": -1.06}, {"atom": "N219", "bonds_angstrom": {"Si184": 1.711, "Si186": 1.715, "Si103": 1.728}, "bond_angles_degrees": [91.7, 127.0, 135.4], "iao_charge": -1.11, "iao_charge_in_the_clean_stack": -1.04}, {"atom": "Si103", "bonds_angstrom": {"H254": 1.494, "N225": 1.726, "N219": 1.728, "Si109": 2.389}, "bond_angles_degrees": [104.2, 105.8, 106.3, 107.4, 113.0, 119.3], "iao_charge": 0.87, "iao_charge_in_the_clean_stack": -0.07}, {"atom": "Si104", "bonds_angstrom": {"N225": 1.821, "Si97": 2.334, "Si94": 2.336, "Si113": 2.526}, "bond_angles_degrees": [102.4, 103.1, 103.3, 107.7, 115.6, 125.3], "iao_charge": 0.36, "iao_charge_in_the_clean_stack": -0.13}], "distances_across_the_defect_angstrom": {"N225–Si103": 1.73, "N219–Si103": 1.73, "N225–Si104": 1.82, "N225–N219": 2.73, "Si103–Si104": 2.89, "N219–Si104": 4.21}, "new_bonds_angstrom": {"Si91–Si110": 2.37, "Si93–Si110": 2.34, "Si101–H255": 1.5, "Si102–N201": 1.82, "Si103–Si109": 2.39, "Si103–N219": 1.73, "Si103–N225": 1.73, "Si103–H254": 1.49, "Si104–N225": 1.82, "Si110–Si117": 2.52, "Si184–N219": 1.71, "N228–H257": 1.02, "N229–H256": 1.03}, "broken_bonds_angstrom": {"Si91–Si103": 5.03, "Si93–Si103": 4.11, "Si101–Si110": 4.04, "Si102–Si110": 5.3, "Si103–Si117": 3.94, "Si109–N219": 3.57, "Si110–N201": 5.35, "Si184–N225": 3.69}, "largest_move_of_a_host_atom_angstrom": {"within 5 Å": 3.7, "beyond": 0.3}, "included_correction_for_periodic_images_eV": 0.33}, {"charge": "+1", "net_spin_moment_mu_B": 1, "atoms": [{"atom": "H254", "bonds_angstrom": {"N225": 1.029}, "iao_charge": 0.3}, {"atom": "H255", "bonds_angstrom": {"N219": 1.012}, "iao_charge": 0.29}, {"atom": "H256", "bonds_angstrom": {"Si103": 1.496}, "iao_charge": -0.13}, {"atom": "H257", "bonds_angstrom": {"N225": 1.024}, "iao_charge": 0.32}, {"atom": "N225", "bonds_angstrom": {"H257": 1.024, "H254": 1.029, "Si184": 1.891, "Si110": 1.932}, "bond_angles_degrees": [104.2, 104.5, 106.5, 110.3, 110.4, 119.7], "iao_charge": -0.8, "iao_charge_in_the_clean_stack": -1.06}, {"atom": "N219", "bonds_angstrom": {"H255": 1.012, "Si186": 1.758, "Si109": 1.786}, "bond_angles_degrees": [111.0, 116.8, 132.1], "iao_charge": -0.99, "iao_charge_in_the_clean_stack": -1.04}, {"atom": "Si103", "bonds_angstrom": {"H256": 1.496, "Si93": 2.318, "Si91": 2.344, "Si117": 2.364}, "bond_angles_degrees": [99.4, 102.7, 105.0, 111.6, 112.9, 122.9], "iao_charge": 0.11, "iao_charge_in_the_clean_stack": -0.07}, {"atom": "Si104", "bonds_angstrom": {"Si97": 2.313, "Si94": 2.337, "Si113": 2.355}, "bond_angles_degrees": [109.6, 113.0, 114.2], "iao_charge": -0.19, "iao_charge_in_the_clean_stack": -0.13}], "distances_across_the_defect_angstrom": {"N225–Si104": 3.43, "N225–N219": 3.49, "N225–Si103": 3.6, "N219–Si103": 3.62, "N219–Si104": 4.02, "Si103–Si104": 4.19}, "new_bonds_angstrom": {"Si103–H256": 1.5, "N219–H255": 1.01, "N225–H254": 1.03, "N225–H257": 1.02}, "largest_move_of_a_host_atom_angstrom": {"within 5 Å": 0.35, "beyond": 0.11}, "hirshfeld_spins": {"Si104": 0.47}, "hyperfine_couplings_MHz": [{"atom": "Si104", "isotope": "Si-29", "isotropic": -145.8, "principal_values": [-272.9, -83.2, -81.3]}, {"atom": "Si108", "isotope": "Si-29", "isotropic": -30.4, "principal_values": [-43.1, -24.4, -23.7]}, {"atom": "Si87", "isotope": "Si-29", "isotropic": -25.4, "principal_values": [-36.2, -20.4, -19.7]}, {"atom": "Si103", "isotope": "Si-29", "isotropic": -23.1, "principal_values": [-27.4, -21.9, -19.9]}], "localised_orbitals": [{"eV": 0.76, "spin": "down", "filling": 0.0, "share_on_the_near_atoms": 0.61, "largest_shares": {"Si104": 0.33, "Si113": 0.06}}], "included_correction_for_periodic_images_eV": 0.09}, {"charge": "0", "net_spin_moment_mu_B": 0, "atoms": [{"atom": "H254", "bonds_angstrom": {"N225": 1.014}, "iao_charge": 0.28}, {"atom": "H255", "bonds_angstrom": {"N219": 1.012}, "iao_charge": 0.3}, {"atom": "H256", "bonds_angstrom": {"Si103": 1.473}, "iao_charge": -0.12}, {"atom": "H257", "bonds_angstrom": {"Si104": 1.474}, "iao_charge": -0.12}, {"atom": "N225", "bonds_angstrom": {"H254": 1.014, "Si184": 1.747, "Si110": 1.753}, "bond_angles_degrees": [109.4, 113.3, 123.9], "iao_charge": -1.01, "iao_charge_in_the_clean_stack": -1.06}, {"atom": "N219", "bonds_angstrom": {"H255": 1.012, "Si186": 1.76, "Si109": 1.78}, "bond_angles_degrees": [112.3, 114.9, 132.6], "iao_charge": -0.99, "iao_charge_in_the_clean_stack": -1.04}, {"atom": "Si103", "bonds_angstrom": {"H256": 1.473, "Si93": 2.321, "Si91": 2.347, "Si117": 2.348}, "bond_angles_degrees": [99.5, 103.6, 106.8, 109.3, 111.6, 123.5], "iao_charge": 0.12, "iao_charge_in_the_clean_stack": -0.07}, {"atom": "Si104", "bonds_angstrom": {"H257": 1.474, "Si97": 2.323, "Si113": 2.349, "Si94": 2.35}, "bond_angles_degrees": [101.6, 107.5, 109.7, 110.0, 112.9, 114.6], "iao_charge": 0.04, "iao_charge_in_the_clean_stack": -0.13}], "distances_across_the_defect_angstrom": {"N225–N219": 3.52, "N225–Si104": 3.56, "N225–Si103": 3.62, "N219–Si103": 3.63, "N219–Si104": 4.05, "Si103–Si104": 4.26}, "new_bonds_angstrom": {"Si103–H256": 1.47, "Si104–H257": 1.47, "N219–H255": 1.01, "N225–H254": 1.01}, "largest_move_of_a_host_atom_angstrom": {"within 5 Å": 0.32, "beyond": 0.07}, "included_correction_for_periodic_images_eV": 0.0, "near_atoms_angstrom": {"H257": [0.95, 0.05, -0.52], "H256": [-0.87, 0.09, -0.65], "H254": [-0.18, -1.07, 0.23], "H255": [0.2, 0.95, 0.89], "N225": [0.05, -1.81, 0.89], "N219": [-0.41, 1.66, 1.28], "Si103": [-2.12, -0.06, -1.42], "Si104": [2.15, -0.02, -1.38], "Si184": [-0.81, -1.68, 2.4], "Si186": [-1.27, 1.18, 2.73], "Si109": [-0.3, 3.2, 0.4], "Si110": [0.27, -3.31, 0.01], "N229": [-0.45, -0.26, 3.39], "N238": [-2.49, -1.89, 2.1], "Si97": [1.96, 1.95, -2.59], "Si93": [-1.94, 1.8, -2.8], "Si91": [-1.93, -2.05, -2.64], "Si94": [1.99, -1.87, -2.83], "Si117": [-3.95, 0.45, -0.04], "Si113": [4.03, -0.13, 0.03], "Si105": [1.9, 3.56, -0.79], "Si101": [-1.81, -3.88, -1.14], "N228": [-0.43, -3.08, 3.21], "N239": [-1.59, 2.74, 3.34], "N201": [0.65, -4.49, 1.21]}}], "hydrogen's_vibrations_in_r²SCAN": {"charge": "0", "stretches_with_only_that_bond's_atoms_moving_per_cm": [{"bond": "N219–H255", "length_angstrom": 1.013, "with_H": {"harmonic": 3506, "anharmonic_fundamental": 3344}, "with_D": {"harmonic": 2562, "anharmonic_fundamental": 2475}}, {"bond": "Si104–H257", "length_angstrom": 1.474, "with_H": {"harmonic": 2287, "anharmonic_fundamental": 2224}, "with_D": {"harmonic": 1645, "anharmonic_fundamental": 1613}}], "harmonic_modes_of_its_H_with_all_other_atoms_held_per_cm": [445, 503, 520, 616, 670, 726, 1096, 1150, 2247, 2271, 3329, 3393], "their_zero_point_energy_eV": {"H": 1.052, "D": 0.744}}, "higher_forms_with_the_passivant": {"charge +2": {"HSE06": [{"eV_higher": 1.35, "net_spin_moment_mu_B": 0, "new_bonds_angstrom": {"Si101–N225": 1.88, "Si102–N201": 1.79, "Si103–Si110": 2.33, "Si104–Si110": 2.48, "Si110–Si184": 2.35, "Si121–N225": 1.95, "N219–H254": 1.01, "N225–H255": 1.04, "N228–H257": 1.02, "N229–H256": 1.03}, "broken_bonds_angstrom": {"Si101–Si110": 3.34, "Si102–Si110": 4.16, "Si110–N201": 3.89, "Si184–N225": 2.83}}], "r²SCAN": [{"eV_higher": 0.49, "net_spin_moment_mu_B": 0, "new_bonds_angstrom": {"Si91–Si110": 2.36, "Si93–Si110": 2.35, "Si94–H255": 1.68, "Si101–Si121": 2.39, "Si102–N201": 1.74, "Si102–H255": 1.59, "Si103–Si109": 2.38, "Si103–N219": 1.71, "Si103–N225": 1.74, "Si103–H254": 1.49, "Si104–N225": 1.8, "Si110–Si117": 2.54, "Si184–N219": 1.73, "N228–H257": 1.02, "N229–H256": 1.03}, "broken_bonds_angstrom": {"Si91–Si103": 4.98, "Si93–Si103": 4.15, "Si94–Si102": 2.99, "Si101–Si110": 4.13, "Si102–Si110": 5.44, "Si103–Si117": 3.95, "Si109–N219": 3.52, "Si110–N201": 5.29, "Si121–N228": 2.86, "Si184–N225": 3.66}}, {"eV_higher": 1.52, "net_spin_moment_mu_B": 0, "new_bonds_angstrom": {"Si101–N225": 1.89, "Si102–N201": 1.79, "Si103–Si110": 2.33, "Si104–Si110": 2.47, "Si110–Si184": 2.36, "Si121–N225": 1.94, "N219–H254": 1.01, "N225–H255": 1.04, "N228–H257": 1.02, "N229–H256": 1.03}, "broken_bonds_angstrom": {"Si101–Si110": 3.36, "Si102–Si110": 4.17, "Si110–N201": 3.89, "Si184–N225": 2.84}}, {"eV_higher": 1.75, "net_spin_moment_mu_B": 0, "new_bonds_angstrom": {"Si104–H256": 1.51, "Si104–H257": 1.57, "Si113–H257": 1.77, "N219–H255": 1.01, "N225–H254": 1.02}, "broken_bonds_angstrom": {"Si104–Si113": 3.15}}, {"eV_higher": 2.3, "net_spin_moment_mu_B": 0, "new_bonds_angstrom": {"Si91–Si110": 2.36, "Si93–Si110": 2.33, "Si101–Si121": 2.39, "Si102–N201": 1.8, "Si103–Si109": 2.45, "Si103–N219": 1.92, "Si103–N225": 1.92, "Si104–N225": 1.94, "Si110–Si117": 2.56, "Si184–N219": 1.79, "N219–H255": 1.03, "N225–H254": 1.03, "N228–H256": 1.02, "N238–H257": 1.03}, "broken_bonds_angstrom": {"Si91–Si103": 5.25, "Si93–Si103": 4.47, "Si101–Si110": 4.12, "Si102–Si110": 5.35, "Si103–Si117": 4.41, "Si109–N219": 3.5, "Si110–N201": 5.32, "Si121–N228": 2.81, "Si184–N225": 3.63}}]}, "charge +1": {"r²SCAN": [{"eV_higher": 0.35, "net_spin_moment_mu_B": 1, "new_bonds_angstrom": {"Si103–H256": 1.5, "N219–H255": 1.03, "N219–H257": 1.03, "N225–H254": 1.01}}, {"eV_higher": 0.86, "net_spin_moment_mu_B": 1, "new_bonds_angstrom": {"Si104–H256": 1.5, "Si104–H257": 1.57, "Si113–H257": 1.74, "N219–H255": 1.01, "N225–H254": 1.02}, "broken_bonds_angstrom": {"Si104–Si113": 3.11}}, {"eV_higher": 1.5, "net_spin_moment_mu_B": 1, "new_bonds_angstrom": {"Si101–N225": 1.87, "Si102–N201": 1.79, "Si103–Si110": 2.33, "Si104–Si110": 2.46, "Si110–Si184": 2.37, "Si121–N225": 1.95, "N219–H254": 1.01, "N225–H255": 1.04, "N228–H257": 1.02, "N229–H256": 1.03}, "broken_bonds_angstrom": {"Si101–Si110": 3.35, "Si102–Si110": 4.08, "Si110–N201": 3.82, "Si184–N225": 2.95}}]}, "charge 0": {"r²SCAN": [{"eV_higher": 0.79, "net_spin_moment_mu_B": 0, "new_bonds_angstrom": {"Si103–H256": 1.49, "N219–H255": 1.02, "N225–H254": 1.03, "N225–H257": 1.03}}, {"eV_higher": 1.14, "net_spin_moment_mu_B": 0, "new_bonds_angstrom": {"Si103–H256": 1.49, "N219–H255": 1.03, "N219–H257": 1.04, "N225–H254": 1.03}}, {"eV_higher": 1.37, "net_spin_moment_mu_B": 0, "new_bonds_angstrom": {"Si103–H256": 1.46, "Si104–H257": 1.62, "Si113–H257": 1.61, "N219–H255": 1.02, "N225–H254": 1.02}, "broken_bonds_angstrom": {"Si104–Si113": 3.1}}]}}, "charges_tried_and_not_held_with_the_passivant": {"HSE06": {"+4": "a hole lay in the stack's own filled states, wholly or in part", "+3": "a hole lay in the stack's own filled states, wholly or in part"}, "r²SCAN": {"+4": "a hole lay in the stack's own filled states, wholly or in part"}}, "run_times": ["r²SCAN relaxation in our DFT code, 72 runs (252 to 254 atoms): 48 to 2,341 s each on 16 vCPUs (AMD EPYC, AMD EPYC 9755, Intel Xeon, Intel Xeon 6975P-C).", "search of the defect's forms with the learned potential PET-MAD, 6 runs (252 to 256 atoms): 290 to 1,492 s each on 16 vCPUs (AMD EPYC, Intel Xeon).", "r²SCAN single point with a search for lower states in our DFT code, 8 runs (252 to 254 atoms): 81 to 566 s each on 16 vCPUs (AMD EPYC, AMD EPYC 9755, Intel Xeon).", "r²SCAN rough single points on the proposed forms in our DFT code, 18 runs (252 to 256 atoms): 19 to 262 s each on 16 vCPUs (AMD EPYC, AMD EPYC 9755, Intel Xeon, Intel Xeon 6975P-C, Intel Xeon Platinum 8488C).", "relaxations with a learned potential, and not DFT, 20 runs (252 to 256 atoms): 4 to 19 s each on one shared H100.", "r²SCAN relaxation in our DFT code, 62 runs (252 to 256 atoms): 9 to 73 s each on one H100.", "r²SCAN single point with a search for lower states in our DFT code, 15 runs (252 to 256 atoms): 11 to 22 s each on one H100.", "HSE06 relaxation in our DFT code, 2 runs (252 to 253 atoms): 280 to 325 s each on 16 vCPUs (AMD EPYC).", "HSE06 single point with a search for lower states in our DFT code, 3 runs (252 to 253 atoms): 389 to 718 s each on 32 vCPUs (AMD EPYC, Intel Xeon).", "HSE06 relaxation in our DFT code, 18 runs (252 to 256 atoms): 12 to 49 s each on one H100.", "HSE06 single point with a search for lower states in our DFT code, 11 runs (252 to 256 atoms): 29 to 39 s each on one H100.", "HISS single point with a search for lower states in our DFT code, 6 runs (252 to 256 atoms): 43 to 62 s each on one H100.", "HISS single point with a search for lower states in our DFT code, 3 runs (252 to 253 atoms): 376 to 839 s each on 32 vCPUs (AMD EPYC, Intel Xeon).", "TASK single point with a search for lower states in our DFT code, 6 runs (252 to 256 atoms): 12 to 34 s each on one H100.", "TASK single point with a search for lower states in our DFT code, 3 runs (252 to 253 atoms): 80 to 210 s each on 16 vCPUs (AMD EPYC, Intel Xeon).", "r²SCAN displacements of hydrogen in our DFT code (256 atoms): 1,309 s on 16 vCPUs (AMD EPYC 9755).", "HSE06 relaxation in our DFT code (254 atoms): 26 s on one H200.", "HSE06 single point with a search for lower states in our DFT code, 2 runs (254 atoms): 33 s each on one H200."]}